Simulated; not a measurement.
{"reaction": "PMe2(SiH3) → PMe2 + SiH3", "what": "Loss of SiH3 from dimethyl(silyl)phosphine as a radical, in the gas", "ligands": {"Me": "methyl", "SiH3": "silyl"}, "about": "Each species is calculated as one uncharged molecule in vacuum, in its lowest form found, whatever its form in a real solid, liquid or vapour. Molecules are chosen to fill series, and some have never been made.", "series": ["Loss of SiH3 from MMe2(SiH3) as a radical, in the gas", "Loss of X from PMe2X as a radical, in the gas", "Loss of SiH3 from P(SiH3)Z2 as a radical, in the gas"], "method": {"program": "The DFT code, in Gaussian basis sets, with all electrons and scalar relativity (X2C).", "structures": "Shapes, conformers and spins were searched with the learned potential OrbMol-v2. The lowest few of each spin were then relaxed in PBE0-D3(BJ), which also gave the harmonic vibrations. That used x2c-TZVPPall on C and H, and the energies' basis on other atoms.", "energies": "Single points on those structures, each with a search for lower electronic states, in x2c-TZVPPall (quadruple zeta from K on) with added diffuse functions, and with no counterpoise correction. Open shells are unrestricted, and so is a singlet where that lowers it. Each species has the spin that is lowest in ωB97M-V, which is the main method. ωB97M(2) is a double hybrid.", "CCSD(T)": "On restricted Hartree–Fock orbitals, in x2c-TZVPPall, plus MP2's change on going to x2c-QZVPPall with added diffuse functions. Hf to Hg instead have cc-pwCVTZ-PP and cc-pwCVQZ-PP, with core potentials. The valence is correlated, with any shells just under it, and the rest is frozen. It isn't extrapolated to a complete basis.", "thermal_terms": "An ideal gas at 1 bar, of rigid rotors with PBE0-D3(BJ)'s unscaled harmonic vibrations. The entropy of modes under about 100 cm⁻¹ is damped by Grimme's formula. Only one conformer counts, so entropies and free energies of floppy molecules are rough. All the methods share these terms, and the spin–orbit shift.", "charges_and_bond_orders": "Intrinsic charges and spin populations come from the DFT code's own form of intrinsic atomic orbitals, and bond orders are Wiberg–Mayer indices in similar orbitals.", "spin_orbit_coupling": "Only degenerate radicals' first-order lowering is counted, from their PBE0 orbitals, or for a free atom from the DFT code's built-in PBE atom."}, "check_against_measurements": "On 36 measured main-group bond enthalpies (nearly all to H, halogens or alkyls, and none of them to Ga or In), ωB97M-V is off by a mean of 10 kJ/mol (3.1%), and passes the marks that were set beforehand. Its changes between like molecules are 18% off, and 40 of the 40 clear ones have the right sign. The other methods' mean errors are PBE0-D3(BJ) 4.7% on 39, r²SCAN-D4 5.4% on 39, ωB97M(2) 3.3%, CCSD(T) 3.3% on 38. Cases that the two ωB97M functionals were probably fitted to don't count for those.", "check_of_the_search": "Of 139 random reactions that were searched again, with 2.5 times the effort and other random starts, 0 of 263 species and 2 of 32 saddles came out over 4 kJ/mol lower. The largest fall in a barrier was 41 kJ/mol (13%). The reaction enthalpies moved by a mean of 0.1 kJ/mol (0.04%). That leaves out 1 whose repeat hadn't ended.", "products_less_reactants": {"enthalpy_at_298_K_kJ_per_mol": {"ωB97M-V": 290.0, "PBE0-D3(BJ)": 277.7, "r²SCAN-D4": 264.3, "ωB97M(2)": 289.1, "CCSD(T)": 282.6}, "agreement": "The 5 values agree on its sign. They span 26 kJ/mol, or 9% of ωB97M-V's.", "its_parts_kJ_per_mol": {"ωB97M-V electronic energy": 301.5, "spin–orbit shift": 0.0, "PBE0-D3(BJ) zero-point energy": -15.2, "heating to 298 K": 3.7}, "PBE0-D3(BJ)_entropy_at_298_K_J_per_mol_K": 161, "ωB97M-V_Gibbs_energy_at_1_bar_kJ_per_mol": {"298 K": 242, "500 K": 209, "700 K": 178}, "D3(BJ)_dispersion's_part_of_PBE0's_value_kJ_per_mol": 10.4}, "the_broken_bond_in_PBE0-D3(BJ)": {"ligand": "SiH3", "distances_Å": {"P–Si": 2.246}, "bond_order": 0.99, "relaxed_force_constant_N_per_m": 191, "ligand's_intrinsic_charge_e": 0.06, "ligand's_Bader_charge_e": 0.52, "electronic_energy_to_part_the_unrelaxed_fragments_kJ_per_mol": 291, "their_relaxation_afterwards_kJ_per_mol": {"the rest": -2, "the ligand": -1}}, "ceilings_on_the_rate": {"method": "A rough ceiling, as no path was searched: the equilibrium constant, times the rate at which the two products would rejoin if every collision of hard spheres 5 Å across did so, and at most kT/h. A barrier to rejoining, a change of spin or the need to line up makes the real rate lower, perhaps by powers of ten. It's the forward rate alone, in the high-pressure limit, so a small molecule at a reactor's pressure can be far slower, and a surface far faster. The rates aren't checked against measurements, and an error of 10 kJ/mol changes one 8-fold at 300 °C. The methods share their entropies, whose error can be tenfold too, and isn't in the spread.", "200 °C": {"log10_of_the_rate_per_s": {"ωB97M-V": -13.7, "PBE0-D3(BJ)": -12.3, "r²SCAN-D4": -10.8, "ωB97M(2)": -13.6, "CCSD(T)": -12.9}, "spread_across_methods_in_powers_of_ten": 2.8, "in_ωB97M-V": {"set_by": "the products' parting", "ΔH_kJ_per_mol": 289, "log10_of_the_prefactor_of_exp(−ΔH/RT)_per_s": 18.2}}, "300 °C": {"log10_of_the_rate_per_s": {"ωB97M-V": -8.1, "PBE0-D3(BJ)": -7.0, "r²SCAN-D4": -5.8, "ωB97M(2)": -8.1, "CCSD(T)": -7.5}, "spread_across_methods_in_powers_of_ten": 2.3, "in_ωB97M-V": {"set_by": "the products' parting", "ΔH_kJ_per_mol": 288, "log10_of_the_prefactor_of_exp(−ΔH/RT)_per_s": 18.1}}, "400 °C": {"log10_of_the_rate_per_s": {"ωB97M-V": -4.3, "PBE0-D3(BJ)": -3.3, "r²SCAN-D4": -2.3, "ωB97M(2)": -4.2, "CCSD(T)": -3.7}, "spread_across_methods_in_powers_of_ten": 2.0, "in_ωB97M-V": {"set_by": "the products' parting", "ΔH_kJ_per_mol": 287, "log10_of_the_prefactor_of_exp(−ΔH/RT)_per_s": 18.0}}}, "species": [{"species": "PMe2(SiH3)", "name": "dimethyl(silyl)phosphine", "formula": "C2H9PSi", "spin": "singlet", "starts_relaxed": {"by the learned potential": 16, "by DFT, until clearly higher": 1}, "in_PBE0-D3(BJ)": {"bonds_to_the_centre": [{"ligand": "Me", "count": 2, "distances_Å": {"P–C": 1.851}, "bond_order": 0.99, "relaxed_force_constant_N_per_m": 277, "ligand's_intrinsic_charge_e": -0.16}, {"ligand": "SiH3", "count": 1, "distances_Å": {"P–Si": 2.246}, "bond_order": 0.99, "relaxed_force_constant_N_per_m": 191, "ligand's_intrinsic_charge_e": 0.06}], "angles_degrees": {"C–P–C": [100], "C–P–Si": [98]}, "centre's_charge_e": {"intrinsic": 0.27, "Bader": 0.42}, "dipole_moment_D": 1.33, "highest_filled_level_eV": -6.58, "orbital_gap_eV": 6.34, "zero_point_energy_kJ_per_mol": 263.7, "entropy_at_298_K_J_per_mol_K": 349, "strongest_harmonic_infrared_bands_[cm⁻¹,km/mol]": [[877, 284], [938, 65], [2177, 95], [2213, 186], [3042, 32]], "atoms_Å": "P 0.000 0.000 0.000; C 0.692 0.291 -1.692; H 0.634 1.335 -2.004; H 1.739 -0.021 -1.699; H 0.157 -0.327 -2.414; C 0.864 1.341 0.939; H 1.917 1.073 1.041; H 0.441 1.412 1.942; H 0.795 2.316 0.453; Si -1.976 1.028 -0.283; H -2.677 1.133 1.024; H -2.819 0.238 -1.219; H -1.803 2.401 -0.842"}}, {"species": "PMe2", "name": "dimethylphosphorus", "formula": "C2H6P", "spin": "doublet", "⟨S²⟩_in_ωB97M-V": 0.753, "starts_relaxed": {"by the learned potential": 16, "by DFT, until clearly higher": 1}, "in_PBE0-D3(BJ)": {"bonds_to_the_centre": [{"ligand": "Me", "count": 2, "distances_Å": {"P–C": 1.839}, "bond_order": 1.02, "relaxed_force_constant_N_per_m": 285, "ligand's_intrinsic_charge_e": -0.17}], "angles_degrees": {"C–P–C": [98]}, "centre's_charge_e": {"intrinsic": 0.34, "Bader": 1.01}, "centre's_intrinsic_spin_population": 0.97, "dipole_moment_D": 1.52, "highest_filled_level_eV": -5.94, "orbital_gap_eV": 3.81, "zero_point_energy_kJ_per_mol": 193.1, "entropy_at_298_K_J_per_mol_K": 293, "strongest_harmonic_infrared_bands_[cm⁻¹,km/mol]": [[718, 21], [967, 27], [1459, 22], [3030, 22], [3103, 15]], "atoms_Å": "P 0.000 0.000 0.000; C 0.549 -0.385 -1.713; H -0.306 -0.633 -2.349; H 1.062 0.476 -2.142; H 1.233 -1.237 -1.720; C -0.792 -1.613 0.393; H -1.197 -1.593 1.405; H -0.068 -2.429 0.323; H -1.608 -1.826 -0.304"}}, {"species": "SiH3", "name": "silyl radical", "formula": "H3Si", "smiles": "[SiH3]", "spin": "doublet", "⟨S²⟩_in_ωB97M-V": 0.751}], "run_times": ["search over shapes, conformers and spins, with the learned potential OrbMol-v2, 3 runs (4 to 13 atoms): 11 to 19 s each on 4 vCPUs (AMD EPYC).", "PBE0-D3(BJ) relaxations and vibrations, in the DFT code, 3 runs (4 to 13 atoms): 9 to 72 s each on 4 vCPUs (AMD EPYC).", "single points in four functionals, with PBE0's charges and bond orders, in the DFT code, 3 runs (4 to 13 atoms): 11 to 71 s each on 4 vCPUs (AMD EPYC).", "CCSD(T) in a triple-zeta basis, and MP2 in a quadruple-zeta one, in the DFT code (13 atoms): 30 s on 16 vCPUs (AMD EPYC).", "CCSD(T) in a triple-zeta basis, and MP2 in a quadruple-zeta one, in the DFT code (9 atoms): 36 s on 8 vCPUs (AMD EPYC).", "CCSD(T) in a triple-zeta basis, and MP2 in a quadruple-zeta one, in the DFT code (4 atoms): 4 s on 4 vCPUs (AMD EPYC).", "PBE0-D3(BJ) single points of the two unrelaxed fragments, in the DFT code (9 atoms): 8 s on 4 vCPUs (AMD EPYC)."]}